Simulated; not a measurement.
{"series": "Binding of NH₃, to give M(II) with 4 × ammonia, at a net charge of +2", "what_changes": "the element M", "about": "These values are gathered from the members' own records, and the series may have further members that aren't given here. A pair of members is compared in the methods that have both. The methods disagree on it if two put it in opposite orders, each by more than any stated margin, and it's otherwise too close to tell if one is within that margin. Signs are counted likewise. A percentage is null where the mean size is within the margin. Agreement between methods doesn't show that they're right.", "quantities": [{"quantity": "log₁₀ K of binding, with 12 outer waters", "methods_and_checks": ["Single points in def2-TZVPD and SMD water, with any CCSD(T) in a local approximation (DLPNO) and near its basis limit, on B3LYP-D4's structures and vibrations of the lowest forms that a learned potential proposed, at 25 °C. Any CCSD(T) has ωB97M-V's outer waters. All methods share their arrangements, which scatter by about 6 kJ/mol a solute, so small differences between members may be chance. Against 553 binding constants that were measured, or follow from measured constants, ωB97M-V's values with 12 outer waters were 2.5 powers of ten off on average (50% of their mean size), with a mean error of +1.8. The other methods' average misses were: PBE0-D3(BJ) 3.3, r²SCAN-D4 2.9, CCSD(T) 2.5 (on 131). Between like-charged cases that differ only in the ion or the ligand, the 2741 changes were off by 67% of their measured mean size, and 92% of the 1754 of a power of ten or more had the right sign. Within one oxidation state, the 2708 changes were off by 67% of their measured mean size, and 92% of the 1736 of a power of ten or more had the right sign. The check of ωB97M-V, whose marks were 2 powers of ten, 50% and 85%, was missed."], "members": [{"member": "Mn", "note": "[Mn(NH₃)₃(H₂O)₃]²⁺ + NH₃ ⇌ [Mn(NH₃)₄(H₂O)₂]²⁺ + H₂O.", "ωB97M-V": 2.0, "PBE0-D3(BJ)": 1.8, "r²SCAN-D4": 1.2}, {"member": "Fe", "note": "[Fe(NH₃)₃(H₂O)₃]²⁺ + NH₃ ⇌ [Fe(NH₃)₄(H₂O)₂]²⁺ + H₂O. Its record lists a doubt.", "ωB97M-V": 2.0, "PBE0-D3(BJ)": 2.1, "r²SCAN-D4": 1.3}, {"member": "Co", "note": "[Co(NH₃)₃(H₂O)₃]²⁺ + NH₃ ⇌ [Co(NH₃)₄(H₂O)₂]²⁺ + H₂O.", "ωB97M-V": 2.5, "PBE0-D3(BJ)": 2.7, "r²SCAN-D4": 1.8}, {"member": "Ni", "note": "[Ni(NH₃)₃(H₂O)₃]²⁺ + NH₃ ⇌ [Ni(NH₃)₄(H₂O)₂]²⁺ + H₂O.", "ωB97M-V": 2.7, "PBE0-D3(BJ)": 2.1, "r²SCAN-D4": 1.3}, {"member": "Cu", "note": "[Cu(NH₃)₃(H₂O)₂]²⁺ + NH₃ ⇌ [Cu(NH₃)₄(H₂O)]²⁺ + H₂O.", "ωB97M-V": 3.5, "PBE0-D3(BJ)": 2.0, "r²SCAN-D4": 1.9}, {"member": "Zn", "note": "[Zn(NH₃)₃(H₂O)₃]²⁺ + NH₃ ⇌ [Zn(NH₃)₄]²⁺ + 3 H₂O.", "ωB97M-V": 2.8, "PBE0-D3(BJ)": 5.1, "r²SCAN-D4": 1.4, "CCSD(T)": 5.6}, {"member": "Ru", "note": "[Ru(NH₃)₃(H₂O)₃]²⁺ + NH₃ ⇌ [Ru(NH₃)₄(H₂O)₂]²⁺ + H₂O.", "ωB97M-V": 6.0, "PBE0-D3(BJ)": 5.0, "r²SCAN-D4": 5.5, "CCSD(T)": 6.4}, {"member": "Pd", "note": "[Pd(NH₃)₃(H₂O)]²⁺ + NH₃ ⇌ [Pd(NH₃)₄]²⁺ + H₂O. Its record lists a doubt.", "ωB97M-V": 6.9, "PBE0-D3(BJ)": 6.2, "r²SCAN-D4": 5.4, "CCSD(T)": 7.7}, {"member": "Sn", "note": "[Sn(NH₃)₃(H₂O)₂]²⁺ + NH₃ ⇌ [Sn(NH₃)₄]²⁺ + 2 H₂O.", "ωB97M-V": 0.6, "PBE0-D3(BJ)": 0.5, "r²SCAN-D4": -0.4, "CCSD(T)": 1.1}, {"member": "Pt", "note": "[Pt(NH₃)₃(H₂O)]²⁺ + NH₃ ⇌ [Pt(NH₃)₄]²⁺ + H₂O.", "ωB97M-V": 10.1, "PBE0-D3(BJ)": 10.6, "r²SCAN-D4": 9.0, "CCSD(T)": 11.0}, {"member": "Hg", "note": "[Hg(NH₃)₃(H₂O)₂]²⁺ + NH₃ ⇌ [Hg(NH₃)₄]²⁺ + 2 H₂O.", "ωB97M-V": 2.2, "PBE0-D3(BJ)": 1.6, "r²SCAN-D4": 0.4, "CCSD(T)": 2.6}, {"member": "Pb", "note": "[Pb(NH₃)₃(H₂O)₂]²⁺ + NH₃ ⇌ [Pb(NH₃)₄(H₂O)]²⁺ + H₂O.", "ωB97M-V": 1.2, "PBE0-D3(BJ)": -0.2, "r²SCAN-D4": -0.1, "CCSD(T)": 1.1}], "agreement": {"margin": 0.5, "all methods": {"on_each_member's_sign": {"agree": 9, "disagree": 0, "too_close_to_tell": 3}, "on_each_pair's_order": {"agree": 42, "disagree": 3, "too_close_to_tell": 21}}, "PBE0-D3(BJ) against ωB97M-V": {"on_each_member's_sign": {"agree": 10, "disagree": 0, "too_close_to_tell": 2}, "on_each_pair's_order": {"agree": 46, "disagree": 3, "too_close_to_tell": 17}, "mean_difference": -0.25, "mean_absolute_difference_as_percent_of_the_mean_size": 21.6, "mean_absolute_difference_in_changes_between_members_as_percent_of_their_mean_size": 37.9}, "r²SCAN-D4 against ωB97M-V": {"on_each_member's_sign": {"agree": 9, "disagree": 0, "too_close_to_tell": 3}, "on_each_pair's_order": {"agree": 47, "disagree": 0, "too_close_to_tell": 19}, "mean_difference": -1.15, "mean_absolute_difference_as_percent_of_the_mean_size": 32.5, "mean_absolute_difference_in_changes_between_members_as_percent_of_their_mean_size": 16.8}, "CCSD(T) against ωB97M-V": {"on_each_member's_sign": {"agree": 7, "disagree": 0}, "on_each_pair's_order": {"agree": 20, "disagree": 0, "too_close_to_tell": 1}, "mean_difference": 0.814, "mean_absolute_difference_as_percent_of_the_mean_size": 19.8, "mean_absolute_difference_in_changes_between_members_as_percent_of_their_mean_size": 23.1}}}, {"quantity": "log₁₀ K of binding, with no outer waters", "methods_and_checks": ["Single points in def2-TZVPD and SMD water, with any CCSD(T) in a local approximation (DLPNO) and near its basis limit, on B3LYP-D4's structures and vibrations of the lowest forms that a learned potential proposed, at 25 °C. Each species' form was chosen by ωB97M-V, allowing for outer waters, and so needn't be its lowest without them, or in another method. Against 553 binding constants that were measured, or follow from measured constants, ωB97M-V's values with no outer waters were 9.3 powers of ten off on average (185% of their mean size), with a mean error of +9.3. The other methods' average misses were: PBE0-D3(BJ) 10.0, r²SCAN-D4 10.1, LC-ωPBE-D3(BJ) 10.4, CCSD(T) 9.1 (on 188). Between like-charged cases that differ only in the ion or the ligand, the 2741 changes were off by 121% of their measured mean size, and 93% of the 1754 of a power of ten or more had the right sign. Within one oxidation state, the 2708 changes were off by 120% of their measured mean size, and 93% of the 1736 of a power of ten or more had the right sign. The check of ωB97M-V, whose marks were 2 powers of ten, 50% and 85%, was missed."], "members": [{"member": "Mn", "note": "[Mn(NH₃)₃(H₂O)₃]²⁺ + NH₃ ⇌ [Mn(NH₃)₄(H₂O)₂]²⁺ + H₂O.", "ωB97M-V": 2.5, "PBE0-D3(BJ)": 3.1, "r²SCAN-D4": 2.6, "LC-ωPBE-D3(BJ)": 3.2}, {"member": "Fe", "note": "[Fe(NH₃)₃(H₂O)₃]²⁺ + NH₃ ⇌ [Fe(NH₃)₄(H₂O)₂]²⁺ + H₂O. Its record lists a doubt.", "ωB97M-V": 2.9, "PBE0-D3(BJ)": 3.5, "r²SCAN-D4": 3.1, "LC-ωPBE-D3(BJ)": 3.7}, {"member": "Co", "note": "[Co(NH₃)₃(H₂O)₃]²⁺ + NH₃ ⇌ [Co(NH₃)₄(H₂O)₂]²⁺ + H₂O.", "ωB97M-V": 4.1, "PBE0-D3(BJ)": 4.7, "r²SCAN-D4": 4.2, "LC-ωPBE-D3(BJ)": 5.0}, {"member": "Ni", "note": "[Ni(NH₃)₃(H₂O)₃]²⁺ + NH₃ ⇌ [Ni(NH₃)₄(H₂O)₂]²⁺ + H₂O.", "ωB97M-V": 3.8, "PBE0-D3(BJ)": 4.4, "r²SCAN-D4": 3.9, "LC-ωPBE-D3(BJ)": 4.7}, {"member": "Cu", "note": "[Cu(NH₃)₃(H₂O)₂]²⁺ + NH₃ ⇌ [Cu(NH₃)₄(H₂O)₂]²⁺.", "ωB97M-V": 4.5, "PBE0-D3(BJ)": 5.0, "r²SCAN-D4": 4.9, "LC-ωPBE-D3(BJ)": 5.0}, {"member": "Zn", "note": "[Zn(NH₃)₃(H₂O)₃]²⁺ + NH₃ ⇌ [Zn(NH₃)₄]²⁺ + 3 H₂O.", "ωB97M-V": 8.2, "PBE0-D3(BJ)": 10.0, "r²SCAN-D4": 7.8, "LC-ωPBE-D3(BJ)": 11.6, "CCSD(T)": 11.0}, {"member": "Ru", "note": "[Ru(NH₃)₃(H₂O)₃]²⁺ + NH₃ ⇌ [Ru(NH₃)₄(H₂O)₂]²⁺ + H₂O.", "ωB97M-V": 7.3, "PBE0-D3(BJ)": 8.4, "r²SCAN-D4": 7.8, "LC-ωPBE-D3(BJ)": 8.3, "CCSD(T)": 7.8}, {"member": "Pd", "note": "[Pd(NH₃)₃(H₂O)]²⁺ + NH₃ ⇌ [Pd(NH₃)₄]²⁺ + H₂O. Its record lists a doubt.", "ωB97M-V": 9.3, "PBE0-D3(BJ)": 10.3, "r²SCAN-D4": 9.8, "LC-ωPBE-D3(BJ)": 10.3, "CCSD(T)": 10.1}, {"member": "Sn", "note": "[Sn(NH₃)₃(H₂O)₂]²⁺ + NH₃ ⇌ [Sn(NH₃)₄]²⁺ + 2 H₂O.", "ωB97M-V": 2.7, "PBE0-D3(BJ)": 3.4, "r²SCAN-D4": 3.0, "LC-ωPBE-D3(BJ)": 3.6, "CCSD(T)": 3.3}, {"member": "Pt", "note": "[Pt(NH₃)₃(H₂O)]²⁺ + NH₃ ⇌ [Pt(NH₃)₄]²⁺ + H₂O.", "ωB97M-V": 11.7, "PBE0-D3(BJ)": 12.9, "r²SCAN-D4": 12.1, "LC-ωPBE-D3(BJ)": 12.8, "CCSD(T)": 12.6}, {"member": "Hg", "note": "[Hg(NH₃)₃(H₂O)₂]²⁺ + NH₃ ⇌ [Hg(NH₃)₄]²⁺ + 2 H₂O.", "ωB97M-V": 4.8, "PBE0-D3(BJ)": 5.2, "r²SCAN-D4": 4.0, "LC-ωPBE-D3(BJ)": 5.7, "CCSD(T)": 5.2}, {"member": "Pb", "note": "[Pb(NH₃)₃(H₂O)₂]²⁺ + NH₃ ⇌ [Pb(NH₃)₄(H₂O)]²⁺ + H₂O.", "ωB97M-V": 0.4, "PBE0-D3(BJ)": 1.0, "r²SCAN-D4": 0.7, "LC-ωPBE-D3(BJ)": 0.9, "CCSD(T)": 0.3}], "agreement": {"margin": 0.5, "all methods": {"on_each_member's_sign": {"agree": 11, "disagree": 0, "too_close_to_tell": 1}, "on_each_pair's_order": {"agree": 55, "disagree": 2, "too_close_to_tell": 9}}, "PBE0-D3(BJ) against ωB97M-V": {"on_each_member's_sign": {"agree": 11, "disagree": 0, "too_close_to_tell": 1}, "on_each_pair's_order": {"agree": 58, "disagree": 0, "too_close_to_tell": 8}, "mean_difference": 0.808, "mean_absolute_difference_as_percent_of_the_mean_size": 15.6, "mean_absolute_difference_in_changes_between_members_as_percent_of_their_mean_size": 11.0}, "r²SCAN-D4 against ωB97M-V": {"on_each_member's_sign": {"agree": 11, "disagree": 0, "too_close_to_tell": 1}, "on_each_pair's_order": {"agree": 57, "disagree": 0, "too_close_to_tell": 9}, "mean_difference": 0.142, "mean_absolute_difference_as_percent_of_the_mean_size": 6.6, "mean_absolute_difference_in_changes_between_members_as_percent_of_their_mean_size": 10.7}, "LC-ωPBE-D3(BJ) against ωB97M-V": {"on_each_member's_sign": {"agree": 11, "disagree": 0, "too_close_to_tell": 1}, "on_each_pair's_order": {"agree": 58, "disagree": 1, "too_close_to_tell": 7}, "mean_difference": 1.05, "mean_absolute_difference_as_percent_of_the_mean_size": 20.3, "mean_absolute_difference_in_changes_between_members_as_percent_of_their_mean_size": 16.2}, "CCSD(T) against ωB97M-V": {"on_each_member's_sign": {"agree": 6, "disagree": 0, "too_close_to_tell": 1}, "on_each_pair's_order": {"agree": 20, "disagree": 1}, "mean_difference": 0.843, "mean_absolute_difference_as_percent_of_the_mean_size": 13.7, "mean_absolute_difference_in_changes_between_members_as_percent_of_their_mean_size": 19.8}}}, {"quantity": "the product's shortest bond from the centre to that ligand, in Å", "methods_and_checks": ["B3LYP-D4 in C-PCM water, with no outer waters. Each species' form was chosen by ωB97M-V, allowing for outer waters, and so needn't be its lowest without them, or in another method."], "members": [{"member": "Mn", "note": "In [Mn(NH₃)₄(H₂O)₂]²⁺.", "B3LYP-D4": 2.257}, {"member": "Fe", "note": "In [Fe(NH₃)₄(H₂O)₂]²⁺.", "B3LYP-D4": 2.188}, {"member": "Co", "note": "In [Co(NH₃)₄(H₂O)₂]²⁺.", "B3LYP-D4": 2.159}, {"member": "Ni", "note": "In [Ni(NH₃)₄(H₂O)₂]²⁺.", "B3LYP-D4": 2.108}, {"member": "Cu", "note": "In [Cu(NH₃)₄(H₂O)₂]²⁺.", "B3LYP-D4": 2.054}, {"member": "Zn", "note": "In [Zn(NH₃)₄]²⁺.", "B3LYP-D4": 2.051}, {"member": "Ru", "note": "In [Ru(NH₃)₄(H₂O)₂]²⁺.", "B3LYP-D4": 2.108}, {"member": "Pd", "note": "In [Pd(NH₃)₄]²⁺.", "B3LYP-D4": 2.064}, {"member": "Sn", "note": "In [Sn(NH₃)₄]²⁺.", "B3LYP-D4": 2.319}, {"member": "Pt", "note": "In [Pt(NH₃)₄]²⁺.", "B3LYP-D4": 2.069}, {"member": "Hg", "note": "In [Hg(NH₃)₄]²⁺.", "B3LYP-D4": 2.302}, {"member": "Pb", "note": "In [Pb(NH₃)₄(H₂O)]²⁺.", "B3LYP-D4": 2.477}]}]}